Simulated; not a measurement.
{"formula": "Pb3SnTe4", "space_group": "Pmn2_1", "property": "Mössbauer parameters", "of": {"nucleus": "119Sn"}, "method": {"name": "r²SCAN+rVV10", "program": "dft", "known_error": "In our tests its isomer shifts missed 27 measured ones by 0.12 mm/s on average, and its splittings were typically a quarter off, and too large for tin(II)."}, "notes": ["The parameters are for atoms at rest. Velocities are for the γ ray of 23.87 keV. The splitting has the sign of eQVzz, for the excited level's tabulated quadrupole moment Q of −132 mb (Stone, IAEA, INDC(NDS)-0833, 2021).", "The isomer shift is against CaSnO₃ or SnO₂, from the density at the nucleus by a straight line that is fitted to the measured shifts of 27 sites. How well it ranks similar crystals hasn't been tested.", "Spin–orbit coupling is left out, which can move the gradients at and beside Pb, Sn and Te. In our tests it moved some heavy elements' by next to nothing, and Bi's in Bi₂Se₃ by over half.", "The remaining notes are on the crystal's structure and ground state.", "The ground state's two gaps alone don't show whether spin–orbit coupling has inverted the bands.", "Without spin–orbit coupling, the gap in r²SCAN+rVV10 of a compound of Pb, Bi or Po can be far wider than the real one, as it is in PbTe and Bi₂Te₃.", "With spin–orbit coupling a gap in r²SCAN+rVV10 is usually too narrow, unless the bands are inverted, so it needn't be nearer the real one than the gap without."], "caution": "The crystal's structure or ground state is in some doubt; see the notes after the results.", "structure": {"cell": {"a": 8.939, "b": 10.896, "c": 6.515}, "sites": [["Pb", "2a", 0, 0.1804, 0], ["Pb", "4b", 0.2262, 0.6602, 0.0023], ["Sn", "2a", 0, 0.8448, 0.514], ["Te", "2a", 0, 0.1789, 0.4941], ["Te", "2a", 0, 0.8781, 0.9784], ["Te", "4b", 0.2256, 0.6465, 0.493]], "relaxed_in": "r²SCAN+rVV10", "starting_structure": "a calculated one from the Alexandria database"}, "values": {"sites": {"Sn": {"isomer_shift_mm_per_s": 3.39, "quadrupole_splitting_mm_per_s": 0.35, "Vzz_1e21_V_per_m2": -4.18, "asymmetry": 0.24, "Vzz_axis": "at 50° to its shortest bond (to Te)"}}}, "ground_state": {"method": "r²SCAN+rVV10", "program": "dft", "energy_above_hull_meV_per_atom": 155, "magnetic_order": "none"}, "notes_on_the_results": {"notes": ["By Löwdin's projections, Sn's valence shell holds 1.87 s and 1.95 p electrons, of which the p orbital along the axis of Vzz holds 0.71 electrons, and the two across it 0.62 each on average. These counts move charge from anions to cations, so they compare only between sites with like neighbours, and to about 0.03 electron. In our tests an imbalance of under 0.2 electron followed the gradient poorly. In a few test crystals an s electron was worth about +3.6 mm/s of shift, and a p electron −0.4.", "The remaining notes are on the crystal's structure and ground state.", "Another structure of this formula, one from the Materials Project in space group P4/mmm, lies 151 meV per atom below the crystal."]}, "run_times": {"this_property": ["r²SCAN+rVV10 single point with electric field gradients (16 atoms, 72 k-points): 23 s on 16 vCPUs (AMD EPYC).", "r²SCAN+rVV10 single point (16 atoms, 72 k-points): 28 s on 16 vCPUs (AMD EPYC).", "Together these used 14 vCPU-minutes."]}}